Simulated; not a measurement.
{"formula": "SrScTiPt2", "space_group": "I-4m2", "property": "orbital make-up of the electronic states", "method": {"name": "r²SCAN, with Löwdin's projections of the states", "program": "our DFT code", "known_error": "In our tests on 61 crystals, our DFT code and VASP agreed within 0.05 eV on a centre and 1 point on a share nine times in ten, but another choice of orbitals often changes a share by 10 to 60% of itself, and typically moves a centre by 0.1 eV, or by 0.3 for an early metal's d and 0.7 for a metal's p."}, "notes": ["Our DFT code projects the states on free atoms' orbitals, made orthogonal by Löwdin's method, and our own script averages over energy, so counts and shares are approximate.", "A shell's centre is the mean energy of the middle 80% of its filled states, over all its element's atoms, and its marks are the means around their 10% and 90% points. Its count includes its share of the bonds, so a formally empty shell has one too.", "Energies are from the Fermi level, and states are counted down to −12 eV, or −17 for Sc 3d and Ti 3d. A shell may have gaps between its marks, so its centre is a mean and needn't be a level. Weight in a distant band can pull a mark far out, and the centre too.", "Densities of states are of both spins, and are converged to about 5%, except beside narrow peaks and in dips. Those at the Fermi level are averaged over about 0.1 eV, so beside a steep edge they take in its tail.", "The rest of the states lies in shells that aren't named, such as most elements' outer s, or in no orbital, as between the atoms. Most metals' empty p shells aren't projected on, so their neighbours' counts and shares take in part of that weight.", "The empty d shell of Sr is projected on for the shares, and not for the counts.", "The d shells of Sr and Sc are wide enough to take in part of the neighbours' states, so their weight in the filled states and at the Fermi level can be too high.", "These states are calculated without spin–orbit coupling, which would split Pt 5d."], "caution": "The crystal's structure or ground state is in some doubt; see the notes after the results.", "values": {"filled_shells": {"Sc 3d": {"electrons_per_atom": 1.9, "centre_eV": -2.48, "lower_mark_eV": -4.5, "upper_mark_eV": -0.3}, "Ti 3d": {"electrons_per_atom": 2.9, "centre_eV": -1.87, "lower_mark_eV": -4.3, "upper_mark_eV": -0.2}, "Pt 5d": {"electrons_per_atom": 9.0, "centre_eV": -3.97, "lower_mark_eV": -4.7, "upper_mark_eV": -3.0}}, "states_at_the_fermi_level_per_eV_per_atom": 0.68, "mean_states_per_eV_per_atom_in_ranges_from_the_fermi_level": {"−1.5 to 0 eV": 0.57, "−0.3 to 0 eV": 0.73, "0 to 0.3 eV": 0.77, "0 to 1.5 eV": 1.09}, "shares_at_the_fermi_level_percent": {"Ti 3d": 40, "Sc 3d": 19, "Sr 4d": 13, "Pt 5d": 6, "the rest": 23}, "states_at_the_fermi_level_per_eV_per_atom_of_its_element": {"Sr 4d": 0.43, "Sc 3d": 0.64, "Ti 3d": 1.36, "Pt 5d": 0.1}}, "structure": {"cell": {"a": 4.479, "c": 11.021}, "sites": [["Sr", "2a", 0, 0, 0], ["Sc", "2c", 0, 0.5, 0.25], ["Ti", "2d", 0, 0.5, 0.75], ["Pt", "4e", 0, 0, 0.3771]], "relaxed_in": "r²SCAN", "starting_structure": "a calculated one from the Alexandria database"}, "ground_state": {"method": "r²SCAN", "program": "our DFT code", "energy_above_hull_meV_per_atom": 55, "magnetic_order": "antiferromagnetic", "kind_of_order_is_decided_in_this_method": false}, "notes_on_the_results": {"notes": ["Within 1.5 eV of the Fermi level the density of states, per eV and atom and averaged over about 0.1 eV, is highest (1.99) at +1.40 eV. Within 1.5 eV of the Fermi level it is lowest (0.32) at −1.00 eV.", "The remaining notes are on the crystal's structure and ground state.", "The magnetic order is undecided, since the lowest states are too close to rank with confidence. DFT often gives a metal weak moments that the real one lacks, so this one's may not be real."]}, "run_times": {"this_property": ["Our DFT code, r²SCAN single point with density of states, 2 runs (10 atoms, 256 k-points, 1,350-point k-mesh for the density of states, spin-polarised): 1.8 to 2.0 min each on 16 vCPUs (AMD EPYC).", "Of these, the runs added for the analysis of the shells (methods run: r²SCAN) used 32 vCPU-minutes.", "Of these, the runs added for the analysis of the Fermi level (methods run: r²SCAN) used 28 vCPU-minutes.", "A calculation may also rest on runs that weren't added for it."]}}